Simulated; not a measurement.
{"formula": "Pd15AlSn4", "space_group": "P4/mmm", "property": "relaxed structure and formation energy", "method": {"name": "r²SCAN", "program": "dft", "known_error": "On alloys and other crystals with few anions or none in our tests, it missed measured formation enthalpies by 0.05 eV per atom and volumes by 1.5% on average. Its competing phases and elements may have used any of our builds. Put on one zero, their energies agreed within 0.13 meV per atom in nine of ten, but about one magnetic run in fifty ended in another state."}, "notes": ["A learned potential took the relaxation's first steps, and DFT finished it. No distortion of lower symmetry was looked for, except any that an order of spins or orbitals brings, so the crystal may be unstable against one.", "The values with spin–orbit coupling rest on a further run, with no atom moved. All the others leave it out.", "The hull is built from a list of measured and predicted phases of these elements, in the same method. Most of those were relaxed by a learned potential and then loosely by DFT, which in a few left the potential's cell as it was.", "In our tests the cohesive energies of 22 transition metals missed by 0.4 eV per atom on average, and a compound carries its elements' errors in proportion.", "The states at the Fermi level are averaged over about 0.1 eV.", "A label such as Pd1 counts that element's sites, in the structure's order.", "The formation energy is relative to fcc Pd (ferromagnetic in r²SCAN, unlike the real metal; the moments lower that metal by about 10 meV per Pd atom), fcc Al and grey Sn.", "Our list of phases has no other structure of this formula, so none was compared.", "r²SCAN puts grey tin, the reference for Sn, about 0.1 eV per atom too far below white tin, the metal (against the real difference in Mehl et al., arXiv:2010.07168). So a metal's formation energy can be about 0.1 eV too high for each Sn atom, as our fit to measured intermetallics also finds, with a wide scatter. That changes its energy above the hull only where elemental Sn is a competing phase."], "values": {"formation_energy_eV_per_atom": -0.515, "energy_above_hull_meV_per_atom": 15, "cohesive_energy_eV_per_atom": 4.42, "band_gap_eV": 0.0, "states_at_fermi_level_per_eV_per_atom": 0.49, "unenhanced_sommerfeld_coefficient_mJ_per_K2_per_mol_of_atoms": 1.16, "density_g_per_cm3": 11.08, "volume_Å3_per_atom": 15.72, "magnetic_order": "none", "formation_energy_with_spin_orbit_eV_per_atom": -0.511, "band_gap_with_spin_orbit_eV": 0.0, "states_at_fermi_level_with_spin_orbit_per_eV_per_atom": 0.49, "dimensions_of_bonding": 3, "is_polar": false, "nearest_neighbours_Å": {"Pd–Al": 2.72, "Pd–Pd": 2.72, "Pd–Sn": 2.82}, "neighbours": {"Pd1": "8 Pd at 2.72 Å and 4 Al at 2.82 Å [cuboctahedron]", "Pd2, Pd3, Pd4 and Pd6": "8 Pd at 2.82 to 2.84 Å and 4 Sn at 2.82 to 2.84 Å [cuboctahedron]", "Pd5": "8 Pd (2 at 2.72, 4 at 2.82 and 2 at 2.84 Å), 2 Al at 2.72 Å and 2 Sn at 2.82 Å [cuboctahedron]", "Al": "12 Pd (8 at 2.72 and 4 at 2.82 Å) [cuboctahedron]", "Sn1 and Sn2": "12 Pd at 2.82 to 2.84 Å [cuboctahedron]"}, "shortest_distances_of_other_pairs_Å": {"Al–Sn": 3.86, "Al–Al": 3.98, "Sn–Sn": 3.98}, "lowest_mixture_of_other_formulas": [{"formula": "Pd3Sn", "space_group": "Pm-3m", "share_of_atoms": 0.8, "formation_energy_eV_per_atom": -0.5, "structure_is_from": "the Materials Project"}, {"formula": "Pd13Al5", "space_group": "C2/m", "share_of_atoms": 0.15, "formation_energy_eV_per_atom": -0.714, "structure_is_by_analogy": true}, {"formula": "Pd5Al", "space_group": "Pnma", "share_of_atoms": 0.05, "formation_energy_eV_per_atom": -0.463, "structure_is_from": "the Materials Project"}], "energy_above_that_mixture_meV_per_atom": 15}, "structure": {"cell": {"a": 3.984, "c": 19.809}, "sites": [["Pd", "1a", 0, 0, 0], ["Pd", "2e", 0, 0.5, 0.5], ["Pd", "2g", 0, 0, 0.196], ["Pd", "2g", 0, 0, 0.3986], ["Pd", "4i", 0, 0.5, 0.0937], ["Pd", "4i", 0, 0.5, 0.2971], ["Al", "1c", 0.5, 0.5, 0], ["Sn", "2h", 0.5, 0.5, 0.1947], ["Sn", "2h", 0.5, 0.5, 0.3982]], "relaxed_in": "r²SCAN", "before_relaxation": {"source": "a calculated one from the Alexandria database", "space_group": "P4/mmm", "cell": {"a": 4.021, "c": 20.013}, "sites": [["Pd", "1a", 0, 0, 0], ["Pd", "2e", 0, 0.5, 0.5], ["Pd", "2g", 0, 0, 0.1961], ["Pd", "2g", 0, 0, 0.3987], ["Pd", "4i", 0, 0.5, 0.0937], ["Pd", "4i", 0, 0.5, 0.2971], ["Al", "1c", 0.5, 0.5, 0], ["Sn", "2h", 0.5, 0.5, 0.1945], ["Sn", "2h", 0.5, 0.5, 0.3982]]}}, "notes_on_the_results": {"notes": ["The relaxed crystal is itself among the listed phases, one from Alexandria.", "No lower state came from starting with parallel spins."]}, "run_times": {"relaxation_and_ground_state": ["The learned potential PET-MAD, first guess at the structure, which DFT may not use (20 atoms): 14 s on 4 vCPUs (AMD EPYC).", "r²SCAN single point, 4 runs (20 atoms): from 29 s (32 k-points, spin-polarised) to 62 s (98 k-points, spin-polarised, light settings) on 4 vCPUs (Intel Xeon), summing to 2.9 min.", "r²SCAN single point (20 atoms, 676 k-points): 55 s on 16 vCPUs (Intel Xeon).", "r²SCAN relaxation (20 atoms, 128 k-points, 4 steps): 17 s on 16 vCPUs (Intel Xeon).", "r²SCAN single point with band energies (20 atoms, 144 k-points, bands at 96 k-points): 21 s on 16 vCPUs (Intel Xeon).", "r²SCAN single point with density of states (20 atoms, 50 k-points, 400-point k-mesh for the density of states): 13 s on 16 vCPUs (Intel Xeon).", "r²SCAN+SOC single point with density of states (20 atoms, 50 k-points, 400-point k-mesh for the density of states): 42 s on 16 vCPUs (Intel Xeon).", "Together these used 52 vCPU-minutes."]}}